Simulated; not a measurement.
{"material": "amorphous Si₇₈Al₂₂ oxynitride with 68% N", "nominal_atomic_percent": {"Al": 9.13, "N": 39.79, "O": 18.72, "Si": 32.36}, "how_its_cells_were_made": "The learned potential PET-MAD-S 1.6 cooled 6 melts of about 100 atoms (starting temperature 3900 to 4300 K) at 85 to 94 K/ps, with its pressure corrected to DFT's, to 45% of their starting temperature, and then to 300 K in a few ps. VASP, in r²SCAN+rVV10 without spin, then relaxed each glass's atoms and volume at 0 K. Springs kept the hot anions from pairing. So fast a quench leaves more disorder than a real glass has, and the composition may really crystallise or unmix.", "cell": "Number 6 of 6. One cell's values scatter about the glass's.", "atoms_in_the_cell": {"Al": 9, "N": 41, "O": 18, "Si": 33}, "structure": {"method": "A learned potential's quench, last relaxed in r²SCAN+rVV10 by our DFT code.", "cubic_cell_side_angstrom": 10.632, "positions_angstrom": {"Al": [[8.98, 9.69, 0.74], [2.41, 6.77, 4.86], [8.7, 2.53, 3.76], [5.66, 5.83, 10.21], [1.53, 6.49, 2.05], [7.29, 8.18, 5.02], [9.25, 1.31, 9.07], [7.95, 5.09, 5.25], [2.44, 2.83, 7.98]], "N": [[8.81, 6.79, 5.35], [8.73, 4.07, 6.51], [4.48, 9.55, 1.52], [6.3, 0.47, 1.23], [4.42, 4.61, 0.05], [7.66, 7.29, 7.77], [2.19, 3.5, 3.64], [9.04, 6.63, 2.57], [6.22, 8.9, 9.75], [3.89, 5.72, 4.19], [10.19, 2.35, 4.78], [6.56, 7.13, 3.63], [6.68, 3.02, 0.56], [4.04, 1.91, 1.0], [2.42, 5.9, 9.31], [8.03, 9.78, 5.53], [3.53, 8.4, 9.94], [3.7, 4.28, 7.41], [4.74, 3.13, 5.08], [5.58, 7.7, 5.87], [5.69, 0.7, 6.14], [2.33, 3.03, 9.77], [2.15, 0.04, 0.37], [1.13, 2.06, 1.36], [2.95, 6.93, 6.66], [1.95, 10.57, 3.08], [1.84, 4.89, 1.2], [5.01, 6.72, 8.46], [8.58, 3.01, 9.16], [10.3, 5.82, 7.83], [1.89, 7.85, 0.98], [0.55, 2.79, 7.35], [9.99, 8.56, 7.11], [7.55, 8.81, 1.56], [8.54, 1.42, 7.11], [3.18, 8.56, 4.76], [9.12, 8.72, 9.77], [4.28, 9.39, 7.48], [6.14, 5.32, 5.99], [10.48, 4.08, 2.89], [0.95, 6.68, 3.75]], "O": [[3.13, 0.42, 5.59], [4.87, 3.77, 2.6], [7.26, 1.76, 4.69], [8.45, 0.69, 10.56], [8.81, 4.58, 0.84], [7.06, 5.13, 9.45], [6.3, 3.11, 7.42], [4.91, 0.92, 3.48], [8.49, 1.84, 2.23], [6.49, 6.47, 1.0], [0.64, 4.72, 5.6], [1.08, 8.33, 9.03], [10.49, 0.13, 8.8], [3.54, 1.45, 7.86], [10.09, 8.79, 4.31], [10.32, 10.2, 1.64], [8.07, 4.29, 3.62], [0.07, 0.15, 6.02]], "Si": [[1.07, 0.36, 1.75], [9.74, 9.51, 5.73], [10.4, 4.4, 7.0], [1.29, 3.56, 2.08], [0.62, 3.64, 4.4], [6.19, 6.65, 7.18], [9.12, 4.91, 2.38], [3.93, 8.26, 6.24], [2.67, 10.08, 4.39], [5.13, 3.9, 6.57], [2.09, 7.47, 9.92], [2.99, 9.21, 0.72], [10.29, 1.7, 6.34], [7.93, 3.07, 7.58], [7.4, 0.62, 6.03], [5.53, 1.69, 4.74], [7.5, 1.58, 1.01], [7.39, 7.21, 2.12], [2.73, 4.58, 10.39], [10.4, 9.15, 8.66], [5.02, 3.35, 1.0], [3.38, 5.87, 7.89], [9.37, 6.95, 7.08], [4.74, 0.62, 1.87], [3.83, 4.02, 3.84], [4.75, 8.5, 8.88], [2.47, 1.75, 0.26], [6.13, 9.46, 0.87], [7.81, 4.0, 10.3], [7.68, 8.24, 9.17], [5.38, 6.41, 4.61], [9.99, 7.19, 3.97], [4.16, 0.36, 6.89]]}}, "density": {"method": "The volume that VASP's r²SCAN+rVV10 gave after the learned potential's quench.", "known_error": "It was 4% from the measured density (root mean square) in 45 oxide glasses and dense films.", "g_per_cm3": 2.81}, "thermal_conductivity": {"method": "Calculated by the harmonic theory of Allen and Feldman, in r²SCAN+rVV10 without spin, by our plane-wave PAW DFT code. That relaxed the cell's atoms again at its volume, to 0.003 eV/Å, and found its force constants by perturbation theory, at 500 eV and Γ. They were interpolated to 4×4×4 wavevectors, with the long-ranged forces of the Born charges. A mode's diffusivity sums its couplings to the others by the heat flux, and we gave that sum's delta function a Gaussian's standard deviation of 1.7 meV, which is four spacings of the lower half of the modes. The modes have Bose–Einstein statistics, and the structure is frozen at every temperature. Anharmonicity, the long free paths of sound waves, any electrons' heat and a film's interfaces are left out.", "known_error": "It usually reads low, and it failed its check on films. For about 55 bulk oxide glasses at room temperature, it gave a median 0.8 of the measured value, and 0.65 to 1.1 for eight in ten. About a quarter of those were measured as diffusivities, which we multiplied by our own heat capacities. For 19 oxide and nitride films the median was 0.8 too, but that range was 0.5 to 1.6, and it predicted the changes between one laboratory's films no better than assuming none. In–Zn and In–Ga–Zn oxides read 0.45 to 0.75, and no oxide of Hf or Zr could be checked. Other temperatures are nearly unchecked, and the cold values can be much lower still, as Si₃N₄'s was at 100 K.", "cautions": ["Some of these results are doubtful; see the notes after them."], "at_300_k_w_per_m_k": 1.17, "along_x_y_and_z_at_300_k_w_per_m_k": [1.07, 1.25, 1.17], "by_temperature_w_per_m_k": {"100 K": 0.448, "150 K": 0.711, "200 K": 0.909, "250 K": 1.06, "300 K": 1.17, "400 K": 1.31, "500 K": 1.41, "600 K": 1.46}, "notes_on_the_results": {"cautions": ["In this cell, halving or doubling the Gaussian changes the value at 100 K by 13%."]}}, "dielectric_response": {"method": "Perturbation theory in r²SCAN+rVV10 by our DFT code, on a shifted 2×2×2 mesh, with the ions' part from the harmonic modes at Γ. One soft mode can dominate that part in a cell.", "known_error": "These weren't themselves checked against measurements. In 356 oxide cells both constants were a median 2% above those of a method in VASP, whose static constant erred by about 25% against measured oxides. That one was 1.6 to 1.8 times too high for five of nine films with much La or Zr, and only 0.4 to 0.6 of the four highest measured constants, those of Nb₂O₅, SrTa₂O₆, LaLuO₃ and a bismuth borate.", "electronic_dielectric_constant": 3.47, "static_dielectric_constant": 7.12, "mean_born_charges_e": {"Al": 2.81, "N": -2.29, "O": -1.96, "Si": 3.16}}, "run_times": ["r²SCAN+rVV10 relaxation, perturbation theory with a field and Allen–Feldman sums in our DFT code (101 atoms): 261 s on 16 vCPUs (AMD EPYC)."]}